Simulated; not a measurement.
{"formula": "La2PdS3", "space_group": "C2/c", "property": "orbital make-up of the electronic states", "method": {"name": "r²SCAN+rVV10, with Löwdin's projections of the states", "program": "our DFT code", "known_error": "In our tests on 61 crystals, our DFT code and VASP agreed within 0.05 eV on a centre and 1 point on a share nine times in ten, but another choice of orbitals often changes a share by 10 to 60% of itself, and typically moves a centre by 0.1 eV, or by 0.3 for an early metal's d and 0.7 for a metal's p."}, "notes": ["Our DFT code projects the states on free atoms' orbitals, made orthogonal by Löwdin's method, and our own script averages over energy, so counts and shares are approximate.", "A shell's centre is the mean energy of the middle 80% of its filled states, over all its element's atoms, and its marks are the means around their 10% and 90% points. Its count includes its share of the bonds, so a formally empty shell has one too.", "Energies are from the valence-band top, and states are counted down to −12 eV, or −17 for La 5d and S 3p. A shell may have gaps between its marks, so its centre is a mean and needn't be a level. Weight in a distant band can pull a mark far out, and the centre too.", "The shares of the highest filled and the lowest empty state are means over any states that are degenerate with them. Those within 0.3 eV can differ, since a flatter band nearby can outweigh that state.", "The rest of the states lies in shells that aren't named, such as most elements' outer s, or in no orbital, as between the atoms. Most metals' empty p shells aren't projected on, so their neighbours' counts and shares take in part of that weight.", "The d shell of La is wide enough to take in part of the neighbours' states, so its weight in the filled states can be too high.", "The f shell of La is empty in the free atom, so its count is mixed in from other states, and its weight in the filled states depends much on the projection.", "r²SCAN puts the empty f levels of La too low, so their share of the lowest empty states can be too high.", "The remaining notes are on the crystal's structure and ground state.", "The gap in r²SCAN+rVV10 is typically 20 to 30% too narrow, by our tests."], "structure": {"cell": {"a": 12.976, "b": 7.177, "c": 7.251, "beta": 116.77}, "sites": [["La", "8f", 0.1434, 0.1957, 0.1595], ["Pd", "4e", 0, 0.507, 0.25], ["S", "4e", 0, 0.9447, 0.25], ["S", "8f", 0.1988, 0.4939, 0.4598]], "relaxed_in": "r²SCAN+rVV10", "starting_structure": "a calculated one from the Alexandria database"}, "values": {"filled_shells": {"La 5d": {"electrons_per_atom": 1.8, "centre_eV": null, "lower_mark_eV": null, "upper_mark_eV": -1.2}, "La 4f": {"electrons_per_atom": 0.2, "centre_eV": -1.88, "lower_mark_eV": -3.7, "upper_mark_eV": -0.6}, "Pd 4d": {"electrons_per_atom": 9.2, "centre_eV": -1.73, "lower_mark_eV": -3.8, "upper_mark_eV": -0.7}, "S 3p": {"electrons_per_atom": 4.7, "centre_eV": -2.88, "lower_mark_eV": -4.4, "upper_mark_eV": -1.1}}, "shares_within_0.3_eV_of_the_valence_band_top_percent": {"Pd 4d": 54, "S 3p": 22, "La 5d": 8, "La 4f": 3, "the rest": 13}, "shares_within_0.3_eV_of_the_conduction_band_bottom_percent": {"La 5d": 59, "La 4f": 7, "S 3p": 6, "Pd 4d": 6, "the rest": 23}, "shares_of_the_highest_filled_state_percent": {"Pd 4d": 54, "S 3p": 25, "La 4f": 4, "La 5d": 4, "the rest": 13}, "shares_of_the_lowest_empty_state_percent": {"La 5d": 62, "La 4f": 5, "S 3p": 4, "Pd 4d": 4, "the rest": 24}}, "ground_state": {"method": "r²SCAN+rVV10", "program": "our DFT code", "energy_above_hull_meV_per_atom": 92, "magnetic_order": "none"}, "notes_on_the_results": {"notes": ["Part of La 5d lies far down, among the s bands, which pull its lower mark down to −11.4 eV, and can pull its centre too, which comes out at −3.71 eV, so neither is given as a value."]}, "run_times": {"this_property": ["Our DFT code, r²SCAN+rVV10 single point with density of states (12 atoms, 100 k-points, 900-point k-mesh for the density of states): 56 s on 16 vCPUs (AMD EPYC)."]}}